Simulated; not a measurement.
{"formula": "LaAl2", "space_group": "P6/mmm", "property": "orbital make-up of the electronic states", "method": {"name": "r²SCAN, with Löwdin's projections of the states", "program": "our DFT code", "known_error": "In our tests on 61 crystals, our DFT code and VASP agreed within 0.05 eV on a centre and 1 point on a share nine times in ten, but another choice of orbitals often changes a share by 10 to 60% of itself, and typically moves a centre by 0.1 eV, or by 0.3 for an early metal's d and 0.7 for a metal's p."}, "notes": ["Our DFT code projects the states on free atoms' orbitals, made orthogonal by Löwdin's method, and our own script averages over energy, so counts and shares are approximate.", "A shell's centre is the mean energy of the middle 80% of its filled states, over all its element's atoms, and its marks are the means around their 10% and 90% points. Its count includes its share of the bonds, so a formally empty shell has one too.", "Energies are from the Fermi level, and states are counted down to −12 eV, or −17 for La 5d and Al 3p. A shell may have gaps between its marks, so its centre is a mean and needn't be a level. Weight in a distant band can pull a mark far out, and the centre too.", "Densities of states are of both spins, and are converged to about 5%, except beside narrow peaks and in dips. Those at the Fermi level are averaged over about 0.1 eV, so beside a steep edge they take in its tail.", "The rest of the states lies in shells that aren't named, such as most elements' outer s, or in no orbital, as between the atoms. Most metals' empty p shells aren't projected on, so their neighbours' counts and shares take in part of that weight.", "The d shell of La is wide enough to take in part of the neighbours' states, so its weight in the filled states and at the Fermi level can be too high.", "The f shell of La is empty in the free atom, so its count is mixed in from other states, and its weight in the filled states and at the Fermi level depends much on the projection."], "structure": {"cell": {"a": 4.465, "c": 4.471}, "sites": [["La", "1a", 0, 0, 0], ["Al", "2d", "1/3", "2/3", 0.5]], "relaxed_in": "r²SCAN", "starting_structure": "a calculated one from the Alexandria database"}, "values": {"filled_shells": {"La 5d": {"electrons_per_atom": 2.1, "centre_eV": -1.46, "lower_mark_eV": -5.3, "upper_mark_eV": -0.2}, "La 4f": {"electrons_per_atom": 0.1, "centre_eV": -1.32, "lower_mark_eV": -4.0, "upper_mark_eV": -0.2}, "Al 3p": {"electrons_per_atom": 2.3, "centre_eV": -1.98, "lower_mark_eV": -6.1, "upper_mark_eV": -0.4}}, "states_at_the_fermi_level_per_eV_per_atom": 0.52, "mean_states_per_eV_per_atom_in_ranges_from_the_fermi_level": {"−1.5 to 0 eV": 0.82, "−0.3 to 0 eV": 0.64, "0 to 0.3 eV": 0.49, "0 to 1.5 eV": 0.42}, "shares_at_the_fermi_level_percent": {"La 5d": 60, "Al 3p": 32, "La 4f": 3, "the rest": 4}, "states_at_the_fermi_level_per_eV_per_atom_of_its_element": {"La 5d": 0.95, "La 4f": 0.053, "Al 3p": 0.25}}, "ground_state": {"method": "r²SCAN", "program": "our DFT code", "energy_above_hull_meV_per_atom": 27, "magnetic_order": "none"}, "notes_on_the_results": {"notes": ["Within 1.5 eV of the Fermi level the density of states, per eV and atom and averaged over about 0.1 eV, is highest (1.48) at −0.45 eV. It stays above half of that from −0.88 to −0.23 eV. Within 1.5 eV of the Fermi level it is lowest (0.12) at +0.95 eV.", "The remaining notes are on the crystal's structure and ground state.", "The crystal lies 27 meV per atom above another structure of this formula, one from the Materials Project in space group Fd-3m."]}, "run_times": {"this_property": ["Our DFT code, r²SCAN single point with density of states (3 atoms, 648 k-points, 4,335-point k-mesh for the density of states): 14 s on 4 vCPUs (Intel Xeon)."]}}